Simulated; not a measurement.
{"formula": "WAl2", "space_group": "P6_422", "property": "orbital make-up of the electronic states", "method": {"name": "r²SCAN, with Löwdin's projections of the states", "program": "our DFT code", "known_error": "In our tests on 61 crystals, our DFT code and VASP agreed within 0.05 eV on a centre and 1 point on a share nine times in ten, but another choice of orbitals often changes a share by 10 to 60% of itself, and typically moves a centre by 0.1 eV, or by 0.3 for an early metal's d and 0.7 for a metal's p."}, "notes": ["Our DFT code projects the states on free atoms' orbitals, made orthogonal by Löwdin's method, and our own script averages over energy, so counts and shares are approximate.", "A shell's centre is the mean energy of the middle 80% of its filled states, over all its element's atoms, and its marks are the means around their 10% and 90% points. Its count includes its share of the bonds, so a formally empty shell has one too.", "Energies are from the Fermi level, and states are counted down to −17 eV. A shell may have gaps between its marks, so its centre is a mean and needn't be a level. Weight in a distant band can pull a mark far out, and the centre too.", "Densities of states are of both spins, and are converged to about 5%, except beside narrow peaks and in dips. Those at the Fermi level are averaged over about 0.1 eV, so beside a steep edge they take in its tail.", "The rest of the states lies in shells that aren't named, such as most elements' outer s, or in no orbital, as between the atoms. Most metals' empty p shells aren't projected on, so their neighbours' counts and shares take in part of that weight.", "These states are calculated without spin–orbit coupling, which would split W 5d.", "The remaining notes are on the crystal's structure and ground state.", "A real form can lie above another if it is made at high pressure or temperature. DFT can also misrank two forms, as r²SCAN puts rutile above anatase, and hcp Co above bcc."], "values": {"filled_shells": {"W 5d": {"electrons_per_atom": 5.3, "centre_eV": -1.88, "lower_mark_eV": -4.8, "upper_mark_eV": -0.4}, "Al 3p": {"electrons_per_atom": 2.2, "centre_eV": -3.38, "lower_mark_eV": -7.6, "upper_mark_eV": -0.6}}, "states_at_the_fermi_level_per_eV_per_atom": 0.73, "mean_states_per_eV_per_atom_in_ranges_from_the_fermi_level": {"−1.5 to 0 eV": 0.93, "−0.3 to 0 eV": 0.75, "0 to 0.3 eV": 0.53, "0 to 1.5 eV": 0.42}, "shares_at_the_fermi_level_percent": {"W 5d": 63, "Al 3p": 28, "the rest": 8}, "states_at_the_fermi_level_per_eV_per_atom_of_its_element": {"W 5d": 1.38, "Al 3p": 0.31}}, "structure": {"cell": {"a": 4.834, "c": 6.757}, "sites": [["W", "3c", 0.5, 0, 0], ["Al", "6i", 0.1685, 0.337, 0]], "relaxed_in": "r²SCAN", "starting_structure": "a calculated one from the Materials Project"}, "ground_state": {"method": "r²SCAN", "program": "our DFT code", "energy_above_hull_meV_per_atom": 162, "magnetic_order": "none"}, "notes_on_the_results": {"notes": ["Within 1.5 eV of the Fermi level the density of states, per eV and atom and averaged over about 0.1 eV, is highest (1.26) at −1.15 eV. It stays above half of that from −1.73 to −0.43 eV. Within 1.5 eV of the Fermi level it is lowest (0.18) at the upper end of that range.", "The remaining notes are on the crystal's structure and ground state.", "Another structure of this formula, one from Alexandria in space group Cmcm, lies 109 meV per atom below the crystal."]}, "run_times": {"this_property": ["Our DFT code, r²SCAN single point with density of states (9 atoms, 486 k-points, 2,560-point k-mesh for the density of states): 15 s on 16 vCPUs (Intel Xeon)."]}}